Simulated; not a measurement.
{"formula": "La6Pt2AuN", "space_group": "P2_1/c", "property": "electric field gradients and quadrupole couplings", "method": {"name": "r²SCAN", "program": "dft", "known_error": "These runs use the DFT code's usual PAW data, as the ground state did."}, "notes": ["The gradients are for atoms at rest. Vzz is the tensor's principal value of largest size. A coupling is the size of eQVzz/h, for the isotope's tabulated quadrupole moment Q (Stone, IAEA, INDC(NDS)-0833, 2021). A site's number counts its element's sites in the structure's order.", "Spin–orbit coupling is left out, which can move the gradients at and beside Pt and Au. In our tests it moved some heavy elements' by next to nothing, and Bi's in Bi₂Se₃ by over half.", "At La1, La2, La3 and N, a coarser mesh of k-points may change the gradient by up to a quarter, or by 0.04 × 10²¹ V/m² where it is small.", "The gradients are those of the magnetic state, whose order, uneven filling of the orbitals or slight distortion can give a site a gradient or an asymmetry that the structure's symmetry forbids. Where it makes a site's atoms differ, the largest is given. An NQR line leaves out the hyperfine field of that order, which would split it."], "caution": "The crystal's structure or ground state is in some doubt; see the notes after the results.", "values": {"sites": {"La1": {"Vzz_1e21_V_per_m2": -12.9, "asymmetry": 0.78, "isotope": "139La", "quadrupole_coupling_size_MHz": 64.5, "highest_NQR_line_MHz": 12.9}, "La2": {"Vzz_1e21_V_per_m2": -16.6, "asymmetry": 0.13, "isotope": "139La", "quadrupole_coupling_size_MHz": 82.5, "highest_NQR_line_MHz": 17.7}, "La3": {"Vzz_1e21_V_per_m2": -14.6, "asymmetry": 0.32, "isotope": "139La", "quadrupole_coupling_size_MHz": 73.0, "highest_NQR_line_MHz": 15.5}, "Pt": {"Vzz_1e21_V_per_m2": null}, "Au": {"Vzz_1e21_V_per_m2": -14.0, "asymmetry": 0.65, "Vzz_axis": "along c", "isotope": "197Au", "quadrupole_coupling_size_MHz": 186, "highest_NQR_line_MHz": 99.2}, "N": {"Vzz_1e21_V_per_m2": 1.88, "asymmetry": 0.72, "isotope": "14N", "quadrupole_coupling_size_MHz": 0.931, "highest_NQR_line_MHz": 0.865}}}, "structure": {"cell": {"a": 6.907, "b": 7.563, "c": 12.495, "beta": 120.97}, "sites": [["La", "4e", 0.1202, 0.0529, 0.2717], ["La", "4e", 0.2697, 0.655, 0.0725], ["La", "4e", 0.421, 0.2004, 0.0708], ["Pt", "4e", 0.3212, 0.1088, 0.7664], ["Au", "2a", 0, 0, 0], ["N", "2d", 0.5, 0, 0.5]], "relaxed_in": "r²SCAN", "starting_structure": "a calculated one from the Alexandria database"}, "ground_state": {"method": "r²SCAN", "program": "dft", "energy_above_hull_meV_per_atom": 77, "magnetic_order": "ferromagnetic", "kind_of_order_is_decided_in_this_method": false}, "notes_on_the_results": {"notes": ["In 10²¹ V/m², Vzz comes out as +23.6 (asymmetry 0.57) at Pt. That isn't given as a value, since it's what is left of large parts that cancel, on which our codes have disagreed.", "By Löwdin's projections in the DFT code, Au's d orbitals hold 9.56 electrons, and dxy + dx²−y² − (dxz + dyz)/2 − dz² is 0.00, with z along the axis of Vzz. These counts move charge from anions to cations, so they compare only between sites with like neighbours, and to about 0.03 electron. A positive imbalance makes Vzz more positive, but uneven p orbitals, which aren't counted, often outweigh it.", "The gradient at Au is less sure than the known error says. Those of linear gold(I) were 11 to 38% too small, and those of square-planar gold(III) up to 1.9 mm/s off, most of all where the measured one is near zero.", "The remaining notes are on the crystal's structure and ground state.", "The magnetic order is undecided, since a rougher run with opposed spins, which are slight within the atomic spheres, ended near or below parallel spins and wasn't followed up. DFT often gives a metal weak moments that the real one lacks, so this one's may not be real."]}, "run_times": {"this_property": ["r²SCAN single point with electric field gradients (20 atoms, 336 k-points, spin-polarised): 5.4 min on 16 vCPUs (Intel Xeon).", "r²SCAN single point with electric field gradients on a coarser k-mesh as a check (20 atoms, 168 k-points, spin-polarised): 6.2 min on 16 vCPUs (Intel Xeon).", "r²SCAN single point (20 atoms, 168 k-points, spin-polarised): 4.3 min on 16 vCPUs (Intel Xeon).", "Together these used 4.3 vCPU-hours."]}}